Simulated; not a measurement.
{"formula": "InSiP3", "space_group": "Pnma", "property": "point defect", "of": {"defect": "Se on P's site", "site": ["P", "4c", 0.1296, 0.25, 0.1011]}, "method": {"name": "HSE06 supercell at one k-point, with the atoms held where r²SCAN left them after a search in PBEsol, and corrected for its size", "program": "VASP 6.6.1, with our DFT code for the band gap and the permittivities, and pydefect 0.10.1 for the correction"}, "notes": ["Charges from +1 to −1 were calculated, in a supercell of 80 atoms whose images lie 12.2 Å apart. There, at one mean-value k-point, away from Γ, VASP relaxed twelve defect structures with PBEsol, and then, with r²SCAN, the best at each charge that the defect held. A relaxation stops, often at its first step in the second functional, once it is predicted to gain under 4 meV more in the first or 8 meV in the second, and that gain is counted. One that runs out of steps may have up to 50 meV left. The size correction (after Kumagai and Oba) uses a static permittivity of 19 to 27 by axis. Of two sites it is on the one that is lowest at a charge of +1, by 0.28 eV in PBEsol. Its other charges were started only there, and on another site its levels may differ.", "Only the nearest neighbours are listed, so longer bonds may be left out.", "A shallow level's depth isn't the hybrid's own, since the model takes its mass and permittivity from the study in r²SCAN."], "caution": "Some of these results are doubtful; see the notes after them.", "values": {"host_band_gap_eV": 0.51, "stable_charges": [1, 0], "transition_levels": [{"charges": "+1/0", "above_valence_band_eV": 0.49, "below_conduction_band_eV": 0.01, "kind": "shallow donor"}]}, "structure": {"cell": {"a": 6.124, "b": 10.182, "c": 6.58}, "sites": [["In", "4a", 0, 0, 0], ["Si", "4c", 0.0005, 0.25, 0.4199], ["P", "4c", 0.1296, 0.25, 0.1011], ["P", "8d", 0.0968, 0.0665, 0.5927]], "relaxed_in": "r²SCAN", "starting_structure": "a calculated one from the Alexandria database"}, "ground_state": {"method": "r²SCAN", "program": "our DFT code", "energy_above_hull_meV_per_atom": 19, "magnetic_order": "none"}, "notes_on_the_results": {"notes": ["VASP then ran HSE06 on three of the defect's structures and on the perfect cell, with the atoms held. Those are the states that were stable in r²SCAN or might become so, and the hybrid hasn't tested any other charge. The valence-band top is the perfect cell's highest level, moved by r²SCAN's step from its k-point to the true top, and the gap of 0.5 eV is HSE06's by our DFT code.", "As the Fermi level rises through the gap, the defect's charge goes from +1 to 0. (+1/0) is shallow: no deeper state of its electron was found, and a hydrogen-like model with a calculated band mass of 0.41 free-electron masses binds it by roughly 0.01 eV. No negative state was found to be stable in the gap (though the crossing (+1/−1) lies only 0.11 eV inside the conduction band).", "Counting from the valence-band top, the study from r²SCAN's energies, in the same gap, has (+1/0) shallow, about 0.01 eV from the conduction-band bottom by a hydrogen-like model.", "At a charge of +1, it has 2 Si at 2.36 to 2.39 Å, where P had 2 Si at 2.24 to 2.28 Å.", "In HSE06 some of the charge is in a band at a charge of 0, so that state is left out.", "At a charge of −1 the extra electrons spread widely from each of the search's usual starting structures that settled in PBEsol, whose conduction band lies too low. So four distorted starting structures were relaxed again at a k-point where that band lies 0.32 eV higher. The lowest structure that kept those electrons localised was relaxed in r²SCAN at the usual k-point, and kept them there too.", "These further numbers aren't settled. A state at a charge of 0 isn't counted, since some of the charge is in a band. If it is counted, then by HSE06's own states, at +1, 0 and −1, (+1/0) lies 0.14 eV inside the conduction band. The energy of so spread an electron depends on the cell. At its one k-point, the perfect crystal's lowest empty level lies 0.33 eV above the conduction-band bottom, and the electron gains up to 0.08 eV by exchange with itself.", "The remaining notes are on the crystal's structure and ground state.", "In r²SCAN, a gap as narrow as this crystal's is often half the real one, or less."], "on_the_method": {"known_error": "Twenty donors' levels were 0.13 eV from measured ones on average, but the eight deeper than 0.1 eV were 0.3 off and the worst 1.2."}}, "run_times": {"this_property": ["Our DFT code, r²SCAN single point (20 atoms, 24 k-points): 14 s on 4 vCPUs (Intel Xeon).", "Our DFT code, HSE06 single point with band energies, 3 runs (20 atoms, 54 k-points): from 1.9 min (bands at 2 k-points) to 6.5 min (bands at 14 k-points) on 32 vCPUs (Intel Xeon), summing to 13 min.", "Our DFT code, r²SCAN single point with band energies (20 atoms, 75 k-points, bands at 4 k-points): 19 s on 4 vCPUs (Intel Xeon).", "Our DFT code, r²SCAN DFPT Γ-point phonons, permittivity and Born charges with their ground state (20 atoms, 90 k-points, 360-point k-mesh for the density and further k-points of its own for the field's response): 3.6 min on 16 vCPUs (Intel Xeon).", "pydefect, finite-size charge corrections, 14 runs: 2 to 3 s each on 4 vCPUs, summing to 30 s.", "Its runs, timed or not, include those on the perfect crystal, and the semilocal search for the defect's structures."]}}